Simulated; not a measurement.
{"property": "how strain changes a hop's barrier", "host": "α-Al2O3", "formula": "Al2O3", "defect": "an interstitial Zn", "symbol": "Zn_i", "method": "Plane-wave PAW DFT, in a supercell of 190 sites with one k-point away from Γ, Gaussian smearing of 0.01 eV and no symmetry, at 0 K and without vibrations, dispersion or spin–orbit coupling. The starts are the lowest form and the highest saddle of the lowest path for long-range travel that a search with elastic bands had found in r²SCAN, without strain and with an older build. r²SCAN relaxed the atoms to 0.005 eV/Å without strain, and to 0.01 at each strain of the series. The saddle, to twice those forces, came from a minimum-mode search that tested its curvature and order once but not its ends, and was mostly followed by relaxations across that mode and our own Newton steps along it. HSE06 and PBEsol each moved the atoms again, without strain. Each method has its own lattice and elastic constants, and its cutoff's middle is 570 eV in r²SCAN, 510 eV in HSE06 and 510 eV in PBEsol. Each relaxed cell was searched for lower electronic states. A strained one starts from the unstrained structure and magnetic order, so another form may come lower under strain. Dipoles come from the stress less the perfect supercell's, averaged over the defect's own symmetry. Charged formation energies have Kumagai and Oba's correction, with r²SCAN's static permittivity and its slope in the strain. Their dipoles take the band edge's own slope, in place of the program's estimated offset. A barrier is a plain difference of energies.", "known_error": "This kind missed its check against measurements. The main methods missed five measured migration volumes, all small, by 93% of their mean size on average. Only one was in a host with a gap, germanium, where r²SCAN has the right sign but over twice the size. No saddle's anisotropy was checked. A migration volume can depend on the supercell's size, mostly in oxides and Ge. In r²SCAN a larger supercell changed 13 of 77 migration volumes by over 10% and 0.5 Å³, with a median of 19% among those. Ten of them were among the 32 in oxides, and two among the five in Ge.", "definitions": "Strain and stress are positive in tension. The conventional cell's a lies along x and its b in the plane of x and y, and tensors are listed as xx, yy, zz, yz, xz and xy. The elastic dipole is minus the formation energy's slope in the strain, with the atoms' chemical potentials fixed. The relaxation volume is that energy's slope in the pressure, where 1 Å³ is 6.24 meV/GPa. It's the crystal's change of volume at a fixed number of sites. An atom's listed neighbours are only its nearest, and may leave out bonds that are over about a tenth longer. A charged defect's values depend on where its electrons go, and have the Fermi level tied to the valence band's top unless they name the conduction band. Where a strain splits either edge, dipoles and slopes take its mean. The barrier is the saddle's energy over the lowest form's, which needn't lie beside it, and leaves out the defect's formation. The migration dipole is the saddle's less the mean over the lowest form's orientations, and a positive migration volume means that pressure raises the barrier. Under biaxial strain the crystal is a film on the named plane with a free face, and under uniaxial stress a bar along the named direction with free sides, both by linear elasticity. Slopes are for the printed orientation under each equivalent plane or direction. The series takes at each sign the one that lowers the energy most, as if the defect could turn, and does so for the form and the saddle separately, so it gives the easiest copy of this hop, which needn't be enough for long-range travel. The barrier's slopes hold only while a strain splits the lowest form's orientations by less than kT.", "notes": ["Another path's top lay within 0.15 eV of this saddle, and could come lower under strain.", "This charge needn't be the stable one at a given Fermi level."], "host_crystal": {"space_group": "R-3c", "a_b_c_Å": {"r²SCAN": [4.759, 4.759, 12.996], "HSE06": [4.753, 4.753, 12.98], "PBEsol": [4.774, 4.774, 13.014]}, "volume_per_atom_Å3": {"r²SCAN": 8.5, "HSE06": 8.46, "PBEsol": 8.56}, "bulk_modulus_GPa": {"r²SCAN": 255, "HSE06": 258, "PBEsol": 242}, "elastic_constants_in_r²SCAN_GPa": {"C11": 499, "C12": 162, "C13": 119, "C14": 22, "C24": -22, "C33": 503, "C44": 150, "C56": 22, "C66": 168}, "band_gap_eV": {"r²SCAN": 7.15, "HSE06": 8.17, "PBEsol": 6.04}, "gap_under_pressure_meV_per_GPa": {"r²SCAN": 49.6, "HSE06": 51.3, "PBEsol": 49.4}}, "lowest_form": {"charge": 2, "net_spin_μB": 0, "structure_in_r²SCAN": {"point_group_within_0.1_Å": "-3", "in_words": "One Zn lies between the sites, with 6 O at 1.99 Å and 2 Al at 2.26 Å. The host's other largest moves are Al by 0.34 Å and Al by 0.34 Å.", "nearest_atoms_Å": ["Zn 0.00 0.00 0.00", "O 1.63 0.06 1.13", "O -1.63 -0.06 -1.13", "O -0.77 -1.45 1.13", "O -0.87 1.39 1.13", "O 0.87 -1.39 -1.13", "O 0.77 1.45 -1.13", "Al 0.00 0.00 2.26", "Al 0.00 0.00 -2.26"]}, "Bader_charges_and_volumes_in_r²SCAN": "Zn +1.24 e and 7.0 Å³; the perfect host's Al +2.60 e and 3.1 Å³; the perfect host's O -1.73 e and 12.1 Å³", "elastic_dipole_eV": {"r²SCAN": [9.5, 9.5, 40.7, 0.0, 0.0, 0.0], "HSE06": [9.3, 9.3, 40.5, 0.0, 0.0, 0.0], "PBEsol": [9.1, 9.1, 39.5, 0.0, 0.0, 0.0]}, "relaxation_volume_Å3": {"r²SCAN": 12.9, "HSE06": 12.7, "PBEsol": 13.2}, "relaxation_volume_with_the_Fermi_level_at_the_conduction_band_Å3": {"r²SCAN": 28.8, "HSE06": 29.1, "PBEsol": 29.0}}, "saddle": {"charge": 2, "net_spin_μB": 0, "structure_in_r²SCAN": {"point_group_within_0.1_Å": "1", "in_words": "One Zn lies between the sites, with 2 O at 1.73 to 1.78 Å, 1 O at 2.03 Å and 1 Al at 2.35 Å. One Al lies between the sites, with 6 O at 1.79 to 2.00 Å, 1 Al at 2.34 Å and 1 Zn at 2.35 Å. One Al lies between the sites, with 4 O at 1.76 to 1.90 Å, 1 O at 2.07 Å and 1 Al at 2.44 Å. A site of Al, which in the perfect crystal has 6 neighbours at a mean 1.91 Å, is empty, with 5 O at 1.84 to 2.09 Å and 1 O at 2.41 Å from its middle. A site of Al, which in the perfect crystal has 6 neighbours at a mean 1.91 Å, is empty, with 5 O at 1.89 to 2.10 Å and 1 O at 2.30 Å from its middle. The host's other largest moves are O by 0.48 Å, O by 0.36 Å and Al by 0.34 Å.", "nearest_atoms_Å": ["Zn -0.27 0.25 -0.04", "Al 0.08 -1.55 1.98", "Al 0.10 1.42 -2.04", "O -0.81 -0.09 1.57", "O 0.89 -0.07 -1.35", "O -0.88 -2.85 1.23", "O 0.96 2.73 -1.15", "O 1.70 -1.53 1.20", "O -1.55 1.39 -1.13", "O -0.67 2.70 -3.18", "O 0.75 -2.81 3.24", "O 1.59 1.33 -3.26", "O -0.78 0.07 -3.21", "O 1.48 1.24 1.21", "O -1.42 -1.33 -1.11", "O 0.89 -0.18 3.30", "O -0.75 2.59 1.25", "O 0.82 -2.75 -1.15", "Al 0.04 1.32 -4.38", "Al 0.02 -1.45 4.41"]}, "Bader_charges_and_volumes_in_r²SCAN": "Zn +1.33 e and 8.5 Å³; Al +2.58 e and 2.9 Å³; Al +2.58 e and 3.0 Å³", "elastic_dipole_eV": {"r²SCAN": [13.0, 18.2, 70.3, -7.3, -6.5, -2.1], "HSE06": [12.9, 18.2, 70.8, -7.4, -6.4, -2.2], "PBEsol": [12.7, 17.3, 66.7, -6.8, -6.1, -1.9]}, "relaxation_volume_Å3": {"r²SCAN": 22.0, "HSE06": 21.9, "PBEsol": 22.2}, "relaxation_volume_with_the_Fermi_level_at_the_conduction_band_Å3": {"r²SCAN": 37.9, "HSE06": 38.4, "PBEsol": 38.0}}, "hop": {"largest_moves_between_its_ends": "Zn by (-0.1, -2.2, -0.2) Å", "barrier_eV": {"r²SCAN": 2.32, "HSE06": 2.23, "PBEsol": 2.3}, "migration_dipole_eV": {"r²SCAN": [3.6, 8.8, 29.8, -7.3, -6.5, -2.1], "HSE06": [3.8, 9.1, 30.5, -7.4, -6.4, -2.2], "PBEsol": [3.8, 8.4, 27.4, -6.8, -6.1, -1.9]}, "migration_volume_Å3": {"r²SCAN": 9.2, "HSE06": 9.3, "PBEsol": 9.1}, "slopes_of_the_barrier": {"meV_per_%_of_biaxial_strain": {"(0 0 1)": {"r²SCAN": 16, "HSE06": 18, "PBEsol": 16}}, "meV_per_%_of_strain_under_uniaxial_stress": {"[1 0 0]": {"r²SCAN": 25, "HSE06": 27, "PBEsol": 24}, "[0 1 0]": {"r²SCAN": -17, "HSE06": -18, "PBEsol": -16}, "[1 1 0]": {"r²SCAN": 8, "HSE06": 10, "PBEsol": 9}}}, "classical_rates_with_an_assumed_prefactor_of_1e13_per_s": {"at_400_°C": {"log10_of_hops_per_s": {"r²SCAN": -4.4, "HSE06": -3.7, "PBEsol": -4.2}, "factor_at_1_GPa_of_pressure": {"r²SCAN": 0.37, "HSE06": 0.37, "PBEsol": 0.38}, "range_of_the_methods_in_decades": 0.7}, "at_1000_°C": {"log10_of_hops_per_s": {"r²SCAN": 3.8, "HSE06": 4.2, "PBEsol": 3.9}, "factor_at_1_GPa_of_pressure": {"r²SCAN": 0.59, "HSE06": 0.59, "PBEsol": 0.6}, "range_of_the_methods_in_decades": 0.4}}}, "agreement_of_the_methods": "Each of the defect's volumes and slopes has 3 methods. Of the 9 that aren't close to zero, they agree on every sign, and their range is a median 4% of the largest size.", "series_in_r²SCAN": {"hydrostatic_pressure": {"volume_change_%": [-1.5, 0.0, 1.5], "pressure_GPa": [3.96, 0.0, -3.71], "lowest_form": {"mean_distance_from_Zn_to_its_6_nearest_O_Å": [1.982, 1.989, 1.996]}, "saddle": {"mean_distance_from_Zn_to_its_2_nearest_O_Å": [1.749, 1.755, 1.762]}, "barrier_eV": [2.538, 2.319, 2.099]}, "biaxial_strain_on_(0 0 1)": {"strain_%": [-2.0, -1.0, 0.0, 1.0, 2.0], "stress_GPa": [-12.97, -6.27, 0.0, 5.85, 11.31], "volume_change_per_unit_strain": 1.53, "lowest_form": {"mean_distance_from_Zn_to_its_6_nearest_O_Å": [1.972, 1.98, 1.989, 1.998, 2.007]}, "saddle": {"mean_distance_from_Zn_to_its_2_nearest_O_Å": [1.745, 1.75, 1.755, 1.761, 1.767]}, "barrier_eV": [2.254, 2.295, 2.319, 2.327, 2.316]}, "uniaxial_stress_along_[1 0 0]_unless_another_is_named": {"strain_%": [-1.0, 0.0, 1.0], "stress_GPa": [-4.31, 0.0, 4.23], "volume_change_per_unit_strain": 0.54, "lowest_form": {"mean_distance_from_Zn_to_its_6_nearest_O_Å": [1.986, 1.989, 1.992]}, "saddle": {"direction": ["[1 0 0]", null, "[0 1 0]"], "mean_distance_from_Zn_to_its_2_nearest_O_Å": [1.75, 1.755, 1.757]}, "barrier_eV": [2.291, 2.319, 2.298]}}, "run_times": ["r²SCAN relaxation and search for lower states of the perfect supercell, in the DFT code (190 atoms): 118 s on 8 vCPUs (AMD EPYC).", "r²SCAN relaxation and search for lower states, in the DFT code (191 atoms): 139 s on 8 vCPUs (Intel Xeon).", "r²SCAN relaxations and searches for lower states under strain of the perfect supercell, in the DFT code, 4 runs (190 atoms): 194 to 291 s each on 8 vCPUs (AMD EPYC).", "r²SCAN relaxations and searches for lower states under strain, in the DFT code (191 atoms): 759 s on 8 vCPUs (AMD EPYC).", "r²SCAN saddle search and search for lower states, in the DFT code (191 atoms): 645 s on 8 vCPUs (Intel Xeon).", "r²SCAN saddle searches and searches for lower states under strain, in the DFT code (191 atoms): 831 s on 8 vCPUs (AMD EPYC).", "HSE06 relaxation and search for lower states of the perfect supercell, in the DFT code (190 atoms): 35 s on one H200.", "HSE06 relaxation and search for lower states, in the DFT code (191 atoms): 22 s on one H200.", "HSE06 saddle search and search for lower states, in the DFT code (191 atoms): 22 s on one H200.", "PBEsol relaxation and search for lower states of the perfect supercell, in the DFT code (190 atoms): 55 s on 8 vCPUs (AMD EPYC).", "PBEsol relaxation and search for lower states, in the DFT code (191 atoms): 111 s on 8 vCPUs (Intel Xeon).", "PBEsol saddle search and search for lower states, in the DFT code (191 atoms): 75 s on 8 vCPUs (AMD EPYC)."]}